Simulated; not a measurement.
{"formula": "WOF4", "space_group": "P-1", "property": "relaxed structure and ground state", "method": {"name": "HSEsol", "program": "dft", "in_general": "The crystal is relaxed with density functional theory in a plane-wave PAW code, using HSEsol, a hybrid of PBEsol with a quarter of exact exchange at short range, with spin. DFT starts from a learned potential's guess (PET-MAD or PET-OMat) where that lies near the starting structure, and from the starting structure too where the guess goes far. A few collinear magnetic orders are tried wherever a moment survives, and the relaxation keeps the starting symmetry unless such an order lowers it. All this is at 0 K, for perfectly ordered crystals, without zero-point energy, spin–orbit coupling, a Hubbard U or long-range dispersion forces. Here r²SCAN relaxes each crystal first and searches its magnetic orders. HSEsol then relaxes it again on a coarser k-mesh, and its energy is corrected to the usual mesh by the change that r²SCAN shows between the two. In HSE06, where we tested it, that leaves an error of about 2 meV per atom in an insulator, and up to 20 in a metal. Where both functionals give a crystal no moments and a gap of over 0.15 eV, and r²SCAN shows that the coarser mesh displaces its structure, that is corrected in the same way.", "caveats": ["HSEsol keeps HSE06's screening length, which HSE06's authors chose partly by its agreement with 13 solids' measured band gaps, and this crystal may have been among them.", "The real crystal has rings of four W joined through F, with O and F mixed on outer sites. This is an ordered model of it, in P-1."]}, "caution": "Some of these results are doubtful; see the notes after them.", "structure": {"cell": {"a": 5.763, "b": 8.998, "c": 9.13, "alpha": 110.09, "beta": 91.83, "gamma": 90.97}, "sites": [["W", "2i", 0.0142, 0.1811, 0.2825], ["W", "2i", 0.2296, 0.7319, 0.2675], ["O", "2i", 0.1182, 0.1611, 0.1096], ["O", "2i", 0.3287, 0.5564, 0.2563], ["F", "2i", 0.078, 0.3158, 0.7884], ["F", "2i", 0.0949, 0.6192, 0.6603], ["F", "2i", 0.1248, 0.7991, 0.4783], ["F", "2i", 0.088, 0.976, 0.2913], ["F", "2i", 0.2721, 0.2508, 0.412], ["F", "2i", 0.2797, 0.904, 0.7708], ["F", "2i", 0.2881, 0.7338, 0.0734], ["F", "2i", 0.5194, 0.1368, 0.6476]], "relaxed_in": "HSEsol", "starting_structure": "a guess, made by exchanging O and F in an entry of the Crystallography Open Database", "before_relaxation": {"space_group": "P-1", "cell": {"a": 5.15, "b": 8.676, "c": 8.676, "alpha": 112.42, "beta": 93, "gamma": 93}, "sites": [["W", "2i", 0, 0.2059, 0.2941], ["W", "2i", 0.2649, 0.7368, 0.2368], ["O", "2i", 0.1081, 0.1684, 0.1078], ["O", "2i", 0.3448, 0.5554, 0.228], ["F", "2i", 0.0782, 0.3331, 0.8331], ["F", "2i", 0.1081, 0.6078, 0.6684], ["F", "2i", 0.1285, 0.7816, 0.4734], ["F", "2i", 0.1285, 0.9734, 0.2816], ["F", "2i", 0.3103, 0.2844, 0.4224], ["F", "2i", 0.3103, 0.9224, 0.7844], ["F", "2i", 0.3448, 0.728, 0.0554], ["F", "2i", 0.4419, 0.1355, 0.6355]]}}, "values": {"volume_Å3_per_atom": 18.51, "density_g_per_cm3": 4.12, "formation_energy_eV_per_atom": -2.631, "band_gap_eV": 6.55, "least_direct_gap_eV": 6.56, "magnetic_order": "none"}, "notes_on_the_results": {"notes": ["Relaxed WOF₄: space group P-1, 24 atoms in the primitive cell, 18.51 Å³ per atom, 4.12 g/cm³", "Neighbours: W1 and W2 have 1 O at 1.66 Å and 5 F (4 at 1.82 to 1.93 and 1 at 2.30 Å) [WOF₅ octahedron, uneven bonds, angles 78 to 102°]. O1 and O2 have 1 W at 1.66 Å. F1, F2, F5, F6, F7 and F8 have 1 W at 1.82 to 1.83 Å. F3 and F4 have 2 W (1 at 1.93 and 1 at 2.30 Å) (167 to 169° apart).", "The strongest bonds, judged by their lengths, form separate W₄O₄F₁₆ groups, and the shortest contact between those is F–F at 2.96 Å.", "DFT ends in this structure both from the starting structure and from a learned potential's guess. Those two relaxations were in r²SCAN, from whose result HSEsol went on.", "Formation energy: −2.631 eV per atom, from bcc W (space group Im-3m), O₂ molecules and F₂ molecules.", "Magnetism: no moments.", "r²SCAN had relaxed the crystal to 14.74 Å³ per atom.", "Band gap (HSEsol): 6.55 eV, indirect, from the zone-boundary point k = (0.5, 0, 0) to a point near k = (0.24, 0.24, 0.16). The least direct gap is 6.56 eV, at the zone-boundary point k = (0.5, 0, 0). On this structure r²SCAN's gap is 5.26 eV, and its least direct gap is 5.27 eV. Here k is in the reciprocal axes of the conventional cell."], "on_the_method": {"caveats": ["Its layers, chains or molecules are all but unbound in this functional, so its volume probably depends on where the relaxation stopped."]}}, "run_times": {"this_calculation": ["The learned potential PET-MAD, first guess at the structure, which DFT may not use (24 atoms): 15 s on 4 vCPUs (AMD EPYC).", "r²SCAN single point, 3 runs (24 atoms): from 15 s (96 k-points) to 27 s (36 k-points, spin-polarised) on 16 vCPUs (Intel Xeon), summing to 69 s.", "r²SCAN single point (24 atoms, 8 k-points): 11 s on 4 vCPUs (AMD EPYC).", "r²SCAN relaxation, 3 runs (24 atoms): from 13 s (36 k-points, 9 steps) to 27 s (128 k-points, 2 steps) on 16 vCPUs (AMD EPYC), summing to 53 s.", "HSEsol relaxation, 2 runs (24 atoms): 1.9 min (8 k-points, 2 steps) and 29 min (12 k-points, 26 steps) on 16 vCPUs (AMD EPYC).", "r²SCAN single point with band energies, 2 runs (24 atoms, 24 k-points): 6 s (bands at 22 k-points) and 17 s (bands at 69 k-points) on 16 vCPUs.", "HSEsol single point with band energies (24 atoms, 12 k-points, bands at 2 k-points): 83 s on 16 vCPUs (AMD EPYC).", "Together these used 9.2 vCPU-hours."]}}